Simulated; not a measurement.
{"material": "amorphous Hf₆₈Sr₃₂ oxide", "family": "amorphous high-κ oxides", "design": {"base": "Hf", "second": "Sr", "second_percent": 32, "third": null, "third_percent": 0, "fourth": null, "fourth_percent": 0, "nitrogen": 0}, "nominal_atomic_percent": {"Hf": 25.37, "O": 62.69, "Sr": 11.94}, "method": "The learned potential PET-MAD-S 1.6 cooled 6 melts of about 100 atoms (starting temperature 4400 to 4500 K) at 96 to 99 K/ps, with its pressure corrected to DFT's, to 45% of their starting temperature, and then to 300 K in a few ps. r²SCAN+rVV10 then relaxed each glass's atoms and volume at 0 K. Springs kept the hot anions from pairing. So fast a quench leaves more disorder than a real glass has, and the composition may really crystallise or unmix. VASP then calculated the cells in r²SCAN+rVV10 at one k-point, without spin. A cell counts as relaxed if no force is over 0.15 eV/Å. A learned potential proposes how the ions follow a strain or a field, and directions in which it slides are pinned. That can leave one cell's modulus a fifth too high. The moduli are Voigt's averages, an upper bound. Neighbours are counted within 1.32 times the cation's usual distance to its three nearest anions, and their means are over the cations. The mean bond length averages each kind of bond's median. The formation energy is from the elements' crystals and molecules, whose runs had their own cutoff and k-meshes, with no correction. The electrons' responses are plain r²SCAN's. The spectrum is of independent electrons on a finer mesh, with the empty bands raised by HSE06's shift. Tauc's line is fitted where α is 30,000 to 200,000 per cm, and no gap is given where it ends well below the cells' lowest transitions. The index is at 633 nm, from ε∞ in a finite field, with that spectrum's dispersion.", "check_against_measurements": {"summary": "Against measurements on dense films and bulk glasses of oxides and oxynitrides, this method's mean error, and its root-mean-square error in a change, were: density 1% low and 5% (45 cases); Young's modulus 18% low and 21% (29 cases); index 1% high and 3% (34 cases); dielectric constant κ 3% low and 37% (76 cases); Tauc gap 13% low and 23% (31 cases, and 1 with no value). Over amorphous materials of all sorts, they were 1% high and 2% for 50 bond lengths, and 1% high and 13% for 53 coordination numbers. No formation energy or thermal conductivity was compared.", "properties": {"density": {"bar": "met", "least_change_taken_as_resolved": "12%"}, "Young's modulus": {"bar": "missed, with an error in a change of 21% (23% among films), against a bar of 11% and 64% for predicting no change", "least_change_taken_as_resolved": "26%"}, "refractive index": {"bar": "missed, with an error in a change of 4.1% among films, against a bar of 3.5% and 19% for predicting no change", "least_change_taken_as_resolved": "7%"}, "dielectric constant κ": {"bar": "missed, with an error in a change of 37% (45% among films), against a bar of 15% and 90% for predicting no change", "least_change_taken_as_resolved": "57%"}, "Tauc gap": {"bar": "missed, with an error in a change of 23%, against a bar of 9% and 39% for predicting no change", "least_change_taken_as_resolved": "26%"}, "mean bond length": {"bar": "missed, with an error in a change of 2.7% among films, against a bar of 2% and 22% for predicting no change", "least_change_taken_as_resolved": "4%"}, "mean coordination number": {"bar": "missed, with an error in a change of 13% (15% among films), against a bar of 10% and 69% for predicting no change", "least_change_taken_as_resolved": "17%"}}}, "density_g_per_cm3": {"mean": 7.699, "standard_error": 0.063, "cells": 6}, "youngs_modulus_gpa": {"mean": 108.049, "standard_error": 2.989, "cells": 6}, "refractive_index": {"mean": 1.964, "standard_error": 0.013, "cells": 4}, "static_dielectric_constant": {"mean": 15.787, "standard_error": 0.63, "cells": 4}, "tauc_gap_ev": {"mean": 5.507, "standard_error": 0.057, "cells": 4}, "mean_coordination": {"mean": 6.32, "standard_error": 0.039, "cells": 6}, "mean_bond_length_angstrom": {"mean": 2.262, "standard_error": 0.005, "cells": 6}, "formation_energy_ev_per_atom": {"mean": -3.63, "standard_error": 0.005, "cells": 6}, "reuss_lower_bound_on_youngs_modulus_gpa": 95.743, "neighbours": {"Hf": {"O": {"number": 5.987, "median_distance_angstrom": 2.084}}, "O": {"Hf": {"number": 2.423, "median_distance_angstrom": 2.084}, "Sr": {"number": 1.339, "median_distance_angstrom": 2.584}}, "Sr": {"O": {"number": 7.028, "median_distance_angstrom": 2.584}}}, "spectrum": {"note": "Near and below the gap it includes the defect states that so fast a quench leaves.", "photon_energy_ev": [4.5, 5.0, 5.5, 6.0, 6.5, 7.0, 7.5, 8.0, 8.5], "epsilon_2": [0.0, 0.0, 0.04, 0.331, 1.193, 2.577, 3.807, 4.565, 4.815]}, "notes_on_the_results": {"remarks": ["HSE06's highest filled and lowest empty levels at Γ, which may be a defect's, lie 5.24, 5.05, 5.36, 5.18 eV apart in the cells. It puts the six levels on each side of the gap 1.07 eV further apart, on average, than r²SCAN does.", "Tauc's line is fitted to the cells' mean r²SCAN spectrum of independent electrons, raised by that much, where α is 30,000 to 200,000 cm⁻¹. α first reaches 10,000 cm⁻¹ at 5.65 eV and 100,000 cm⁻¹ at 6.35 eV.", "The cells' own indices are 1.991, 1.957, 1.976, 1.933, and those cells' mean density is 7.709 g/cm³."]}, "run_times": ["melt and quench on the learned potential PET-MAD-S 1.6 (with VASP's single points, to correct its pressure), 6 runs (99 to 102 atoms): 5,325 to 9,504 s each on 4 vCPUs (AMD EPYC).", "r²SCAN+rVV10 relaxation in VASP, 6 runs (99 to 102 atoms): 486 to 2,251 s each on 16 vCPUs (AMD EPYC).", "r²SCAN response to a field in VASP, 4 runs (99 to 102 atoms): 961 to 2,230 s each on 16 vCPUs (AMD EPYC, Intel Xeon).", "r²SCAN+rVV10 force constants in VASP, 4 runs (99 to 102 atoms): 626 to 901 s each on 16 vCPUs (AMD EPYC, Intel Xeon).", "r²SCAN+rVV10 elastic constants in VASP, 6 runs (99 to 102 atoms): 941 to 2,155 s each on 16 vCPUs (AMD EPYC, Intel Xeon).", "HSE06 levels in VASP, 4 runs (99 to 102 atoms): 264 to 425 s each on 16 vCPUs (AMD EPYC, Intel Xeon).", "r²SCAN optical spectrum in VASP, 4 runs (99 to 102 atoms): 766 to 1,046 s each on 16 vCPUs (AMD EPYC)."]}